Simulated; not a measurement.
{"formula": "SrCaAu2Zn2", "space_group": "P-3m1", "property": "plasma frequency and Fermi velocity", "method": {"name": "r²SCAN", "program": "The DFT code and BoltzTraP2 26.3.1", "known_error": "In our tests on 28 metals, its plasma frequencies missed the measured ones by 13% in the median and were mostly too high, most of all in the magnets Fe and FeSn, at 1.7 and 2.6 times the measured."}, "notes": ["BoltzTraP2 interpolated the bands from 415 irreducible k-points. The sums over the Fermi surface are at 300 K, without spin–orbit coupling. The plasma frequency is Drude's, unscreened. All electrons are taken to have one mean free path λ, which isn't calculated. Correlations that make electrons heavier are left out."], "structure": {"cell": {"a": 4.512, "c": 7.964}, "sites": [["Sr", "1a", 0, 0, 0], ["Ca", "1b", 0, 0, 0.5], ["Au", "2d", "1/3", "2/3", 0.2745], ["Zn", "2d", "1/3", "2/3", 0.7241]], "relaxed_in": "r²SCAN", "starting_structure": "a calculated one from the Alexandria database"}, "values": {"plasma_frequency_eV": 5.39, "rms_fermi_velocity_1e5_m_per_s": 7.03, "resistivity_times_mean_free_path_1e-16_ohm_m2": 13.2, "lowest_plasma_frequency_eV": 3.08, "highest_plasma_frequency_eV": 6.24, "resistivity_times_mean_free_path_along_best_axis_1e-16_ohm_m2": 10.2, "resistivity_times_mean_free_path_along_worst_axis_1e-16_ohm_m2": 32.3}, "ground_state": {"method": "r²SCAN", "program": "dft", "energy_above_hull_meV_per_atom": 9, "magnetic_order": "none"}, "notes_on_the_results": {"notes": ["The plasma frequency is 6.24 eV in the ab plane and 3.08 along c, with a root mean square of 5.39. On their own k-mesh, these sums have 0.53 states per eV and atom at the Fermi level.", "The resistivity times λ is 10.2 × 10⁻¹⁶ Ω m² in the ab plane and 32.3 along c, with a harmonic mean of 13.2."]}, "run_times": {"this_property": ["r²SCAN single point with band energies, 2 runs (6 atoms, 375 k-points): 14 s (bands at 72 k-points) and 18 s (bands at 202 k-points) on 4 vCPUs (AMD EPYC).", "r²SCAN single point with band energies, 3 runs (6 atoms, 375 k-points): from 10 s (bands at 415 k-points) to 12 s (bands at 320 k-points) on 16 vCPUs (AMD EPYC), summing to 32 s.", "BoltzTraP2, band interpolation and Boltzmann transport, 3 runs (6 atoms, 6 bands): from 10 s (202 irreducible k-points) to 11 s (415 irreducible k-points) on 4 vCPUs (AMD EPYC), summing to 32 s.", "Together these used 13 vCPU-minutes."]}}